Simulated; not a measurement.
{"formula": "BaCuAsF", "space_group": "P4/nmm", "property": "electric field gradients and quadrupole couplings", "method": {"name": "r²SCAN", "program": "dft", "known_error": "In our tests on 74 crystals, 83 quadrupole couplings of various elements lay typically 10% from the measured ones, and within 25% four times in five, though small ones can be far off."}, "notes": ["The gradients are for atoms at rest. Vzz is the tensor's principal value of largest size. A coupling is the size of eQVzz/h, for the isotope's tabulated quadrupole moment Q (Stone, IAEA, INDC(NDS)-0833, 2021)."], "caution": "Some of these results are doubtful; see the notes after them.", "values": {"sites": {"Ba": {"Vzz_1e21_V_per_m2": -1.56, "asymmetry": 0.0, "isotope": "137Ba", "quadrupole_coupling_size_MHz": 8.93, "highest_NQR_line_MHz": 4.46}, "Cu": {"Vzz_1e21_V_per_m2": -0.24, "asymmetry": 0.0, "Vzz_axis": "along c", "isotope": "63Cu", "quadrupole_coupling_size_MHz": 1.26, "highest_NQR_line_MHz": 0.628}, "As": {"Vzz_1e21_V_per_m2": 2.28, "asymmetry": 0.0, "isotope": "75As", "quadrupole_coupling_size_MHz": 17.1, "highest_NQR_line_MHz": 8.56}, "F": {"Vzz_1e21_V_per_m2": 1.01, "asymmetry": 0.0}}}, "structure": {"origin_choice": 2, "cell": {"a": 4.256, "c": 9.018}, "sites": [["Ba", "2c", 0.25, 0.25, 0.3273], ["Cu", "2a", 0.75, 0.25, 0], ["As", "2c", 0.25, 0.25, 0.8659], ["F", "2b", 0.75, 0.25, 0.5]], "relaxed_in": "r²SCAN", "starting_structure": "a calculated one, made by putting other elements into a structure from the Materials Project or the Crystallography Open Database and relaxing it with the learned potential PET-OMat"}, "ground_state": {"method": "r²SCAN", "program": "dft", "energy_above_hull_meV_per_atom": 11, "magnetic_order": "none"}, "notes_on_the_results": {"notes": ["At Cu, a coarser mesh of k-points changes the gradient by 20%.", "By Löwdin's projections, Cu's d orbitals hold 9.68 electrons, and dxy + dx²−y² − (dxz + dyz)/2 − dz² is −0.05, with z along the axis of Vzz. These counts move charge from anions to cations, so they compare only between sites with like neighbours, and to about 0.03 electron. A positive imbalance makes Vzz more positive, but uneven p orbitals, which aren't counted, often outweigh it.", "At Ba, As and F, a coarser mesh of k-points may change the gradient by up to a quarter, or by 0.04 × 10²¹ V/m² where it is small."]}, "run_times": {"this_property": ["r²SCAN single point with electric field gradients (8 atoms, 2,352 k-points): 15 s on 16 vCPUs (AMD EPYC).", "r²SCAN single point with electric field gradients (8 atoms, 1,152 k-points): 26 s on 4 vCPUs (AMD EPYC).", "r²SCAN single point (8 atoms, 512 k-points): 20 s on 4 vCPUs (AMD EPYC).", "Together these used 7.1 vCPU-minutes."]}}